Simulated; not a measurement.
{"formula": "Sr2IrCuGa4", "space_group": "Amm2", "property": "electric field gradients and quadrupole couplings", "method": {"name": "r²SCAN", "program": "dft", "known_error": "These runs use's own PAW data, which differ from the ground state's."}, "notes": ["The gradients are for atoms at rest. Vzz is the tensor's principal value of largest size. A coupling is the size of eQVzz/h, for the isotope's tabulated quadrupole moment Q (Stone, IAEA, INDC(NDS)-0833, 2021). A site's number counts its element's sites in the structure's order.", "Spin–orbit coupling is left out, which can move the gradients at and beside Ir. In our tests it moved some heavy elements' by next to nothing, and Bi's in Bi₂Se₃ by over half."], "values": {"sites": {"Sr1": {"Vzz_1e21_V_per_m2": -8.16, "asymmetry": 0.65, "isotope": "87Sr", "quadrupole_coupling_size_MHz": 60.2, "highest_NQR_line_MHz": 9.67}, "Sr2": {"Vzz_1e21_V_per_m2": 5.54, "asymmetry": 0.65, "isotope": "87Sr", "quadrupole_coupling_size_MHz": 40.8, "highest_NQR_line_MHz": 6.57}, "Ir": {"Vzz_1e21_V_per_m2": 16.6, "asymmetry": 0.02, "Vzz_axis": "along c", "isotope": "191Ir", "quadrupole_coupling_size_MHz": 328, "highest_NQR_line_MHz": 164}, "Cu": {"Vzz_1e21_V_per_m2": -2.02, "asymmetry": 0.19, "isotope": "63Cu", "quadrupole_coupling_size_MHz": 10.7, "highest_NQR_line_MHz": 5.41}, "Ga1": {"Vzz_1e21_V_per_m2": 8.97, "asymmetry": 0.35, "isotope": "69Ga", "quadrupole_coupling_size_MHz": 37.1, "highest_NQR_line_MHz": 18.9}, "Ga2": {"Vzz_1e21_V_per_m2": 5.84, "asymmetry": 0.65, "isotope": "69Ga", "quadrupole_coupling_size_MHz": 24.1, "highest_NQR_line_MHz": 12.9}}}, "structure": {"cell": {"a": 7.193, "b": 4.124, "c": 11.355}, "sites": [["Sr", "2a", 0, 0, 0], ["Sr", "2b", 0.5, 0, 0.1043], ["Ir", "2a", 0, 0, 0.2721], ["Cu", "2b", 0.5, 0, 0.8308], ["Ga", "4c", 0.1947, 0, 0.7266], ["Ga", "4c", 0.313, 0, 0.3825]], "relaxed_in": "r²SCAN", "starting_structure": "a calculated one from the Open Quantum Materials Database"}, "ground_state": {"method": "r²SCAN", "program": "dft", "energy_above_hull_meV_per_atom": 42, "magnetic_order": "none"}, "notes_on_the_results": {"notes": ["By Löwdin's projections in the DFT code, Ir's d orbitals hold 8.17 electrons, and dxy + dx²−y² − (dxz + dyz)/2 − dz² is −0.14, with z along the axis of Vzz. These counts move charge from anions to cations, so they compare only between sites with like neighbours, and to about 0.03 electron. A positive imbalance makes Vzz more positive, but uneven p orbitals, which aren't counted, often outweigh it.", "The gradient at Ir is less sure than the known error says.", "At Sr1, Sr2, Cu, Ga1 and Ga2, a coarser mesh of k-points may change the gradient by up to a quarter, or by 0.04 × 10²¹ V/m² where it is small."]}, "run_times": {"this_property": ["r²SCAN single point with electric field gradients (8 atoms, 2,400 k-points): 2.9 min on 4 vCPUs (Intel Xeon).", "r²SCAN single point with electric field gradients on a coarser k-mesh as a check (8 atoms, 1,152 k-points): 70 s on 4 vCPUs (Intel Xeon).", "r²SCAN single point (8 atoms, 540 k-points): 71 s on 4 vCPUs (AMD EPYC).", "Together these used 21 vCPU-minutes."]}}